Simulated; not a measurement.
{"formula": "Ni4PtSn", "space_group": "P6/mmm", "property": "magnetocrystalline anisotropy and orbital moments", "method": {"name": "r²SCAN with spin–orbit coupling, in the projected form, by second variation, summed by tetrahedra", "program": "dft", "known_error": "On 20 ferromagnetic metals in our tests, given their measured structures and orders, it had the measured easy direction for 16 and the anisotropy constant within a factor of two for 10, but another order can reverse its sign. r²SCAN has no unique form for spins that can tilt. On 60 random magnets with small cells, in the DFT code but with smearing, older PAW data and coarser k-meshes, the spin–orbit part in its multicollinear form, which we trust less, differed from the projected form's by a median of 21%, and had the other sign for 6. In the projected form, second variation came within 10% of self-consistent runs for 56 of the 58 of those that had both."}, "notes": ["With so heavy an element, second variation can be a third off a self-consistent result.", "The anisotropy is for 0 K, and includes the dipolar energy. We haven't tested the orbital moments against measurements.", "The remaining notes are on the crystal's structure and ground state.", "r²SCAN can give a metal moments that are too large, or that the real one lacks, and can choose the wrong order."], "values": {"anisotropy_constant_MJ_per_m3": -1.34, "anisotropy_energy_meV_per_magnetic_atom": -0.16, "easy_plane_at_right_angles_to": "c", "direction_is_clear_of_the_k_point_error": true, "field_that_turns_it_out_of_the_plane_T": 10.0, "spin_magnetisation_T": 0.34, "orbital_moments_μB": {"spins along c": {"Ni": 0.03, "Pt": 0.045}, "spins along a": {"Ni": 0.028, "Pt": 0.031}}}, "structure": {"cell": {"a": 4.119, "c": 5.266}, "sites": [["Ni", "4h", "1/3", "2/3", 0.2386], ["Pt", "1a", 0, 0, 0], ["Sn", "1b", 0, 0, 0.5]], "relaxed_in": "r²SCAN", "starting_structure": "a calculated one from the Alexandria database"}, "ground_state": {"method": "r²SCAN", "program": "dft", "energy_above_hull_meV_per_atom": 131, "magnetic_order": "ferromagnetic"}, "notes_on_the_results": {"notes": ["Spin–orbit coupling is added to the collinear state by second variation. In r²SCAN the spin moments within atomic spheres are Ni 0.59, Pt 0.14 μB.", "The spins lie in the plane at right angles to c. Along c they cost 0.162 meV per magnetic atom more, so K = −1.34 MJ/m³, to within about 0.34 from the k-points and how they are summed.", "In meV per magnetic atom, the energy along a less that along c is made of −0.079 from spin–orbit coupling in second variation with smearing, −0.083 from removing the smearing and +0.000 from the dipolar fields between the atoms (without a sample's shape). Half the change in each element's spin–orbit energy is Ni −0.110, Pt −0.023, Sn +0.062. That splits what two elements cause together equally between them, and would add up to the first part if second order were exact. The shares leave out what removing the smearing adds, so they are at best a rough guide to which element causes the anisotropy.", "Orbital moments are means over a site's atoms, projected on orthogonalised (Löwdin) atomic orbitals, in second variation, and positive where parallel to the atom's spin.", "As a magnet it has no easy axis, and so no magnetic hardness.", "The dipolar part is summed over the spin density of the run without spin–orbit coupling. It leaves out each atom's field on itself, taking an atom to be all the points that lie nearest to it. With touching spheres as the atoms, it would be −0.001 meV per magnetic atom, in place of +0.000.", "In its projected form, r²SCAN sees the spin density only along the direction that is being tested, so a tilt of the spins away from that direction has no exchange field.", "The finest k-mesh has 15,309 points. The directions' energies are summed on it by tetrahedra, which have no smearing but converge more slowly with the k-mesh. The density, the spin and orbital moments and the elements' shares have a Gaussian smearing of 0.1 eV. The PAW data and the cutoff, of 627 eV, are the defaults of the DFT code."]}, "run_times": {"this_property": ["r²SCAN single point (6 atoms, 567 k-points, spin-polarised): 33 s on 4 vCPUs (Intel Xeon).", "NumPy and SciPy, dipolar sum over the spin density: 5 s on 4 vCPUs (Intel Xeon).", "r²SCAN single point with force-theorem magnetic anisotropy, continued from the converged state, 2 runs (6 atoms, 567 k-points, spin-polarised): 3.6 min (4,536-point k-mesh for the non-self-consistent bands) and 6.3 min (15,309-point k-mesh for the non-self-consistent bands) on 4 vCPUs (Intel Xeon).", "Together these used 42 vCPU-minutes."]}}